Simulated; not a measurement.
{"formula": "CaV2O4", "space_group": "Fddd", "property": "electric field gradients and quadrupole couplings", "method": {"name": "r²SCAN+U (U = 1 eV on V)", "program": "dft", "known_error": "In our tests on 74 crystals, none a known magnet or with a U, 83 quadrupole couplings lay typically 10% from the measured ones, but small ones can be far off, and in four salts with nearly degenerate d orbitals Fe's Mössbauer splittings were mostly 1.6 to 3 times too large."}, "notes": ["The gradients are for atoms at rest. Vzz is the tensor's principal value of largest size. A coupling is the size of eQVzz/h, for the isotope's tabulated quadrupole moment Q (Stone, IAEA, INDC(NDS)-0833, 2021).", "The remaining notes are on the crystal's structure and ground state.", "In our tests on oxides, the gap in r²SCAN with a U missed measured ones by 0.5 eV on average, and was about as often too wide as too narrow.", "r²SCAN+U can choose the wrong magnetic order, or give one to a crystal that really has none."], "caution": "The crystal's structure or ground state is in some doubt; see the notes after the results.", "structure": {"origin_choice": 2, "cell": {"a": 8.215, "b": 8.777, "c": 9.33}, "sites": [["Ca", "8a", 0.125, 0.125, 0.125], ["V", "16d", 0.5, 0.5, 0.5], ["O", "32h", 0.0078, 0.0217, 0.7253]], "relaxed_in": "r²SCAN+U (U = 1 eV on V)", "starting_structure": "a calculated one from the Materials Project"}, "values": {"sites": {"Ca": {"Vzz_1e21_V_per_m2": 3.25, "asymmetry": 0.53, "isotope": "43Ca", "quadrupole_coupling_size_MHz": 3.21, "highest_NQR_line_MHz": 0.667}, "V": {"Vzz_1e21_V_per_m2": -7.27, "asymmetry": 0.4, "Vzz_axis": "along c (towards a neighbouring O)", "isotope": "51V", "quadrupole_coupling_size_MHz": 9.14, "highest_NQR_line_MHz": 1.93}, "O": {"Vzz_1e21_V_per_m2": -3.47, "asymmetry": 0.14, "isotope": "17O", "quadrupole_coupling_size_MHz": 2.15, "highest_NQR_line_MHz": 0.642}}}, "ground_state": {"method": "r²SCAN+U", "program": "dft", "energy_above_hull_meV_per_atom": 77, "magnetic_order": "antiferromagnetic"}, "notes_on_the_results": {"notes": ["By Löwdin's projections, V's d orbitals hold 3.28 electrons, and dxy + dx²−y² − (dxz + dyz)/2 − dz² is −0.65, with z along the axis of Vzz. These counts move charge from anions to cations, so they compare only between sites with like neighbours, and to about 0.03 electron. A positive imbalance makes Vzz more positive, but uneven p orbitals, which aren't counted, often outweigh it.", "The gradients are those of the magnetic state, whose order, uneven filling of the orbitals or slight distortion can give a site a gradient or an asymmetry that the structure's symmetry forbids. Where it makes a site's atoms differ, the largest is given. Vzz runs from +3.12 to +3.25 at Ca. An NQR line leaves out the hyperfine field of that order, which would split it.", "The remaining notes are on the crystal's structure and ground state.", "The crystal's relaxation began in space group I4_1/amd with 14 atoms in the primitive cell, and didn't keep that symmetry.", "The crystal lies 77 meV per atom above another structure of this formula, one from the Materials Project in space group P2_1/c.", "The electrons with a U may settle in several states, and this is the lowest that a search found in this cell."]}, "run_times": {"this_property": ["r²SCAN+U single point with electric field gradients (28 atoms, 108 k-points, spin-polarised): 35 s on 16 vCPUs (AMD EPYC).", "r²SCAN+U single point (28 atoms, 108 k-points, spin-polarised): 42 s on 16 vCPUs (AMD EPYC).", "Together these used 21 vCPU-minutes."]}}